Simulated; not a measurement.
{"formula": "Nb2Si", "space_group": "I4/mcm", "property": "electron–phonon coupling and superconductivity", "method": {"name": "Harmonic phonons and their coupling to the electrons by linear response in r²SCAN, without spin–orbit coupling, and then the isotropic Eliashberg equations, with an assumed μ* of 0.13, the conventional value (arXiv:cond-mat/9604124), which we take at the phonons' root mean square energy", "program": "dft", "known_error": "In our tests on 39 superconductors it gave 0.3 to 5.5 times the measured transition temperature, and typically 1.3 times, on 20 its λ was typically 1.5 times the value inferred from experiment, and a few metals that hardly superconduct, or don't, got transitions of up to 12 K."}, "notes": ["The mesh of phonons stands for a supercell 15 Å wide. The electrons' smearing of 0.4 eV, with which the phonons were calculated, can hide a weak charge-density wave. For the sums over the Fermi surface, the phonons and their coupling were interpolated onto a much denser mesh.", "Our own script gets the gap at 0 K, which is Δ and not 2Δ, from the isotropic transition by Mitrović's fit, the coherence length from that gap, and the penetration depth from λ and the plasma energy, as means over directions for a crystal without defects."], "caution": "Some of these results are doubtful; see the notes after them.", "structure": {"cell": {"a": 6.186, "c": 5.11}, "sites": [["Nb", "8h", 0.1637, 0.6637, 0], ["Si", "4a", 0, 0, 0.25]], "relaxed_in": "r²SCAN", "starting_structure": "a calculated one, made by putting other elements into a structure from the Materials Project or the Crystallography Open Database and relaxing it with the learned potential PET-OMat"}, "values": {"electron_phonon_coupling_lambda": 0.4, "lambda_by_the_element_that_moves": {"Nb": 0.35, "Si": 0.05}, "three_lowest_branches_share_of_lambda_percent": 43, "most_strongly_coupled_share_of_the_zone_that_gives_half_of_lambda_percent": 39, "superconducting_temperature_K": 0.32, "superconducting_temperature_at_other_mu_star_K": {"0.10": 0.77, "0.16": 0.1}, "superconducting_temperature_anisotropic_K": 0.41, "superconducting_temperature_by_mcmillans_formula_K": 0.37, "superconducting_temperature_by_allen_and_dynes_formula_K": 0.37, "superconducting_gap_meV": 0.049, "london_penetration_depth_nm": 71, "coherence_length_nm": 1000, "sommerfeld_coefficient_with_phonon_enhancement_mJ_per_K2_per_mol_of_formula_units": 5.7, "states_of_both_spins_at_fermi_level_per_eV_per_atom": 0.58, "plasma_energy_eV": 3.3, "root_mean_square_fermi_speed_1e6_m_per_s": 0.34, "coupling_weighted_logarithmic_mean_phonon_energy_meV": 18, "coupling_weighted_root_mean_square_phonon_energy_meV": 22, "lambda_times_mean_square_phonon_energy_meV2": 190, "phonon_energy_below_which_half_of_lambda_lies_meV": 18, "highest_phonon_energy_meV": 52}, "ground_state": {"method": "r²SCAN", "program": "dft", "energy_above_hull_meV_per_atom": 25, "magnetic_order": "none"}, "notes_on_the_results": {"notes": ["The anisotropic transition temperature is from equations that let the gap vary over the Fermi surface, and follow the density of states away from the Fermi level. At a quarter of that temperature, the middle 90% of the states at the Fermi level have gaps of 0.040 to 0.081 meV, a spread of 71% of their mean. With a transition under 1 K, that spread is unsure, and isn't among the values.", "With an eighth of the points on the mesh for the Fermi surface, λ comes out 2% lower, and the transition within 0.1 K. The full mesh's density of states is within 3% of the converged one. The phonons' own mesh wasn't refined. The phonons were calculated directly at none of the wavevectors that would double the primitive cell, so an instability there could be missed."]}, "run_times": {"this_property": ["r²SCAN single point, 2 runs (6 atoms): 3 s (5×5×5 k-mesh) and 5 s (864 k-points) on 4 vCPUs.", "r²SCAN relaxation (6 atoms, 360 k-points, 2 steps): 4 s on 4 vCPUs (Intel Xeon 6975P-C).", "r²SCAN DFPT electron–phonon coupling with its ground state, Boltzmann resistivity and Eliashberg equations (6 atoms, 6×6×6 k-mesh, 3×3×3 q-mesh, 16×16×16 fine k- and q-mesh): 6.5 min on 16 vCPUs (AMD EPYC).", "Together these used 1.7 vCPU-hours."]}}